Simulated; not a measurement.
{"formula": "Cu3P", "space_group": "P6_3cm", "property": "Seebeck coefficient against doping and temperature", "of": {"carriers": "holes"}, "method": {"name": "Boltzmann equation at a constant relaxation time, on r²SCAN's bands with spin–orbit coupling", "program": "The DFT code and BoltzTraP2 26.3.1", "known_error": "In our tests on six undoped semimetals at 300 K, it had the wrong sign in four, and missed the measured coefficients by 9 to 177 μV/K. In later tests with the DFT code on ScAs and WSi₂, whose bands overlap by over 1 eV, it had the right signs, and missed their small coefficients by up to 7 μV/K. Our only test on a doped crystal whose bands overlap by over 0.1 eV in r²SCAN was Cu₃SbSe₄, which is really a semiconductor, and there it missed measured coefficients by up to 340 μV/K."}, "notes": ["BoltzTraP2 interpolated the bands from 636 k-points that symmetry leaves distinct, and misses further points near the edges by about 5 meV.", "Each mass is that of one parabolic band with as many holes and the same conductivity or Seebeck coefficient. Those are of the holes alone, and count the undoped crystal's own among them.", "The values without an axis are for grains of all orientations side by side.", "While one sign of carrier conducts, the coefficient depends on how the relaxation time changes with energy, and not on its length. The second set of values has scattering in proportion to the density of states, which in doped crystals missed measurements by more, nearly always falling short, and sometimes had the wrong sign. Among undoped semimetals it had the measured sign in CoSi, NbP, NbAs, TaAs and ScAs, but on r²SCAN's bands not in Fe₂VAl.", "Doping only moves the Fermi level in the static crystal's bands, which is crude at 10²¹ per cm³. Phonon drag and polarons are left out, and whether the crystal can be so doped or so heated isn't calculated.", "The remaining notes are on the crystal's structure and ground state.", "A real form can lie above another if it is made at high pressure or temperature. DFT can also misrank two forms, as r²SCAN puts rutile above anatase, and hcp Co above bcc."], "caution": "Some of these results are doubtful; see the notes after them.", "values": {"net_doping_per_cm3": [1e+18, 1e+19, 1e+20, 1e+21], "seebeck_coefficient_microvolt_per_K": {"300 K": [34, 34, 33, 20], "600 K": [41, 41, 44, 39], "900 K": [33, 33, 37, 49]}, "seebeck_coefficient_with_scattering_by_density_of_states_microvolt_per_K": {"300 K": [0, 0, -1, -1], "600 K": [14, 14, 11, 1], "900 K": [18, 18, 16, 7]}, "seebeck_coefficient_by_axis_microvolt_per_K": {"a": {"300 K": [47, 47, 46, 26], "600 K": [60, 60, 62, 50], "900 K": [57, 57, 60, 63]}, "c": {"300 K": [12, 12, 10, -1], "600 K": [5, 5, 6, 5], "900 K": [-16, -16, -13, 6]}}, "conductivity_over_relaxation_time_1e18_per_ohm_m_s": {"300 K": [84, 84, 91, 140], "600 K": [88, 88, 92, 130], "900 K": [98, 98, 100, 130]}, "conductivity_over_relaxation_time_by_axis_1e18_per_ohm_m_s": {"a": {"300 K": [80, 81, 89, 160], "600 K": [86, 87, 93, 150], "900 K": [99, 99, 100, 150]}, "c": {"300 K": [91, 92, 94, 97], "600 K": [90, 90, 91, 97], "900 K": [97, 97, 96, 98]}}, "undoped_seebeck_coefficient_microvolt_per_K": {"300 K": 34, "600 K": 41, "900 K": 33}, "undoped_seebeck_coefficient_with_scattering_by_density_of_states_microvolt_per_K": {"300 K": 0, "600 K": 14, "900 K": 18}, "undoped_seebeck_coefficient_by_axis_microvolt_per_K": {"a": {"300 K": 47, "600 K": 60, "900 K": 57}, "c": {"300 K": 12, "600 K": 5, "900 K": -16}}, "undoped_conductivity_over_relaxation_time_1e18_per_ohm_m_s": {"300 K": 84, "600 K": 88, "900 K": 98}, "undoped_conductivity_over_relaxation_time_by_axis_1e18_per_ohm_m_s": {"a": {"300 K": 80, "600 K": 86, "900 K": 99}, "c": {"300 K": 91, "600 K": 90, "900 K": 97}}, "undoped_carriers_of_each_sign_per_cm3": {"300 K": 3.2e+20, "600 K": 3.9e+20, "900 K": 5.2e+20}, "fermi_level_below_the_valence_band_top_eV": {"300 K": [0.18, 0.18, 0.2, 0.31], "600 K": [0.17, 0.17, 0.19, 0.3], "900 K": [0.17, 0.17, 0.18, 0.29]}, "conductivity_mass_in_electron_masses": {"300 K": [0.21, 0.22, 0.22, 0.3], "600 K": [0.24, 0.25, 0.25, 0.31], "900 K": [0.29, 0.29, 0.29, 0.34]}, "seebeck_mass_in_electron_masses": {"300 K": [1.3, 1.3, 1.3, 1.3], "600 K": [1.2, 1.2, 1.3, 1.3], "900 K": [1.3, 1.3, 1.3, 1.3]}, "highest_power_factor_over_relaxation_time_1e10_W_per_m_K2_s": {"300 K": 10, "600 K": 22, "900 K": 31}, "doping_at_that_power_factor_per_cm3": {"300 K": 1e+20, "600 K": 5e+20, "900 K": 1e+21}, "seebeck_coefficient_at_that_power_factor_microvolt_per_K": {"300 K": 33, "600 K": 44, "900 K": 49}, "overlap_of_these_bands_eV": 0.46}, "structure": {"cell": {"a": 6.911, "c": 7.131}, "sites": [["Cu", "2a", 0, 0, 0], ["Cu", "4b", "1/3", "2/3", 0.138], ["Cu", "6c", 0.2725, 0, 0.25], ["Cu", "6c", 0.3827, 0, 0.9014], ["P", "6c", 0.3311, 0, 0.5763]], "relaxed_in": "r²SCAN", "starting_structure": "a calculated one from the Materials Project"}, "ground_state": {"method": "r²SCAN", "program": "dft", "energy_above_hull_meV_per_atom": 50, "magnetic_order": "none"}, "notes_on_the_results": {"notes": ["The undoped crystal's own electrons and holes change the coefficient by 10 μV/K or more up to 10²¹ per cm³ at 300 K, up to 10²¹ at 600 K and up to 10²¹ at 900 K, and the second set's often at heavier doping and lower temperature too. Those values hang on the overlap, and on giving electrons and holes the same relaxation time. r²SCAN can close a real gap.", "The bands have an overlap of 0.46 eV, against an overlap of 0.47 eV without spin–orbit coupling. A narrow gap or an overlap can change much with the method, and these results with it.", "Within 0.3 eV of their top, the valence bands have maxima at a point near k = (0, 0, 0.33) (2 valleys, shared by 2 bands), at a point near k = (0, 0, 0.33) (2 valleys, 0.06 eV lower), at A (one valley, 0.10 eV lower), at a point near k = (0, 0, 0.43) (2 valleys, in one spin–orbit branch, 0.14 eV lower) and further off at other points. Here k is in the reciprocal axes of the conventional cell. Valleys with a barrier of under 15 meV between them count as one. Where the coupling parts the spins, a valley that is named for a point may lie beside it.", "If the real crystal has a gap, even HSE06 may leave it too narrow or closed, since the structure was relaxed without one, which can move the bonds that set it.", "The undoped values hang on the overlap, and the coefficient above all on the assumption that electrons and holes have the same relaxation time.", "The highest power factor is sought among the dopings of 10¹⁷ to 10²¹ per cm³ that give the coefficient the carriers' own sign, and leave the Fermi level within 0.5 eV of the overlap. At 900 K it is still rising at one of those limits. At 300, 600 and 900 K its coefficient is under 100 μV/K in size, so the carriers' own conduction of heat would leave a poor thermoelectric.", "The remaining notes are on the crystal's structure and ground state.", "Another structure of this formula, one built by analogy with a form of Cu₃As, in space group I-43d, lies 39 meV per atom below the crystal."]}, "run_times": {"this_property": ["r²SCAN+SOC single point with band energies, 9 runs (24 atoms, 6×6×6 k-mesh): from 98 s (bands at 28 k-points) to 5.7 min (bands at 69 k-points) on 16 vCPUs (Intel Xeon), summing to 41 min.", "BoltzTraP2, band interpolation and Boltzmann transport (24 atoms, 26 bands, 636 irreducible k-points): 27 s on 4 vCPUs (AMD EPYC).", "BoltzTraP2, band interpolation and search for valleys (24 atoms, 26 bands, 636 irreducible k-points): 18 s on 4 vCPUs (AMD EPYC).", "Together these used 11 vCPU-hours."]}}